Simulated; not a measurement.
{"property": "capture of carriers at a defect's level", "host": "α-quartz SiO₂", "formula": "SiO2", "space_group": "P3_221", "defect": "a vacancy of Si", "symbol": "v_Si", "level": "(-1/-2)", "method": "Every value is calculated by DFT, and not measured, in our plane-wave PAW DFT code. Each is under its method's name: the screened hybrid HSE06; DD-r²SCAN, which is r²SCAN with a share of 1/ε∞ = 0.417 of unscreened exact exchange; the middle-range hybrid HISS; or plain r²SCAN, whose gap is too narrow. The cell has 144 sites, on r²SCAN's lattice, with one mean-value k-point and smooth cutoffs centred on 510 eV (HSE06 and HISS) and 540 eV (DD-r²SCAN and r²SCAN). Each charge's start came from a search of many sites, shapes and spins in r²SCAN and HSE06, on an earlier build. HSE06 relaxed those starts. To find two states that a downhill path joins, one charge's structure is then given the other charge and relaxed. Each method relaxed both states at those spins, and followed each along the line through the minima, with closed shells kept unpolarised. Lower electronic states were searched for at both minima's structures, and not at the other points. The points take a looser SCF tolerance than the default, which moved a test's energy by under 0.2 meV. Where the carrier leaves its orbital on the defect, the difference of the two curves is extended as a straight line. Levels have Kumagai and Oba's correction (Phys. Rev. B 89, 195205), and count from that method's own band edges. The ions beyond the cell are added, as a second vibration that a point charge displaces, to the relaxation energies, Huang–Rhys factors, light, barriers and cross-sections. Cross-sections follow Alkauskas, Yan and Van de Walle (Phys. Rev. B 90, 075202), on each method's anharmonic curves. All take HSE06's electron–phonon coupling with the bands within 26 meV of the edge, uncorrected for the cell's charge, and a point charge's Sommerfeld factor at HSE06's harmonic mean mass. That analysis is by our own code. There is no spin–orbit coupling, dispersion term, vibrational entropy or narrowing of the gap by vibrations.", "lab_check": {"result": "This kind missed most of the marks that were set before it was compared with measurements. Only its levels passed. The figures are HSE06's, mostly for Si, Ge and GaN, and no gate oxide or silicon nitride was checked.", "levels": "Passed in HSE06 and DD-r²SCAN, and missed in the other two. 55 of 57 were found, and missed by 0.13 eV on average (10% of the gap), and by up to 0.67. DD-r²SCAN's missed by 0.13, HISS's by 0.18 and r²SCAN's by 0.28. Differences within a host missed by 0.14 eV, which is 90% of their mean size, though those over 0.2 eV had the right sign in 93% of pairs. The only three in oxides (Ga₂O₃ and ZnO) were all about 0.4 eV too shallow (34 to 71% of their depth). HSE06's gaps of GaN and AlN are 8% too narrow, and the other hybrids' 5 to 16% too wide. Oxides' gaps may be further off.", "relaxation_energies": "Missed. 20 were too large by 0.17 eV on average (53% of the measured mean), as an offset and not a factor, and the other hybrids' were larger still. In GaN about 0.07 eV of that comes from how the measured ones are defined. Changes within a host were good to 28%, and those over 0.1 eV had the right sign in 96% of pairs. Ten phonon energies were 37% too low, largely as they leave out the ions beyond the cell.", "light": "Missed. All 16 energies were too low, by 0.45 eV on average (17%; DD-r²SCAN's missed by 12% and HISS's by 11%) and by up to 1.3 in ZnO, though changes over 0.2 eV within a host all had the right sign. Ten widths in GaN were within 11% on average, but their order was unreliable.", "cross_sections": "Missed badly. 30 of 44 got a value. The 16 that release under three times their relaxation energy were off by a median factor of 10, and by up to 10⁵. The other 14 were off by a median factor of about 6,000, and by up to 10¹⁰ or more, nearly all too low, as were all 7 at attractive centres.", "barriers": "Missed. The cross-sections' own had a value for only 11, which missed by 0.02 eV on average, or as much as their size. Of the 16 classical barriers on the curves, 8 were under 0.1 eV, and the rest were 0.12 to 2.3 eV. So a high barrier or a small cross-section here doesn't show that the real capture is slow."}, "known_error": "A random sample, of 69 levels of 25 defects, was repeated in HSE06 in a cell about twice as large, at one k-point. In gaps over 2 eV the levels moved by 0.3% of the gap on average, the relaxation energies by 1.5% of their mean and the barriers by 5% of theirs. In narrower gaps those were 1.3%, 7% and 27%, the last mostly in a few cases. Cross-sections typically moved under twofold, but at worst by over 10⁵ (in Ge). By the later, fuller set of those repeats, about one in nine distances between the minima, and one in seven Huang–Rhys factors, moved by 10% or more. Searching 26 crossings in all coordinates changed their barriers by about 20% of their mean, and lowered 5 by over 0.1 eV. In a small cell, VASP's HSE06 repeated 172 sums of the two relaxation energies to 0.3% of their mean in the wider gaps, and to 0.5% in the narrower. In one more it ended in another electronic state, and was 55% higher. A barrier that rests on an extended curve is rough. Searching 61 defects again, with three times the random moves, found a lower state at 7 of their 183 stable charges (4%).", "definitions": "Q is the mass-weighted distance along the straight line from the higher charge's minimum (x = 0) to the lower's (x = 1). A charge's relaxation energy is its energy at the other's structure above its own minimum. Its phonon energy is from the cell's curvature along Q about that minimum, and its Huang–Rhys factor counts the phonons in its relaxation. A barrier on the curves is the least classical energy at which the two states meet, with the carrier at its band's edge. Tunnelling or a crossing off the line can make a real activation energy far lower, and a repulsive centre's field adds to it. Marcus's is (released − λ)²/4λ, for the mean relaxation energy λ, where the two are within twofold. A capture is inverted if it releases more than the final charge's relaxation energy. Light's energies are vertical ones, between the level and that band's edge. They're given where they lie in the gap and both charges keep the carrier on the defect, and don't show that it glows. A width is at half height, for a Gaussian. It takes one vibration along the line for all those in the cell, and so is narrower than they would give wherever soft and stiff ones both take part. A cross-section is for direct capture by many phonons alone, into one final structure, and is the coefficient over √(3kT/m), with the density-of-states mass. It leaves out capture through excited or hydrogen-like states, other vibrations, Auger capture and light, so a real one can be far larger. The carrier is taken to be in its band, though many oxides trap holes by themselves. A host's atom between the sites, with an empty site beside it, has sometimes just swung aside by about 1 Å, with its bonds whole. A small v is a vacancy.", "notes_with_values_in_HSE06_unless_they_name_another_method": ["Some of these results are doubtful; see the notes after them."], "band_gap_eV": {"HSE06": 7.82, "DD-r²SCAN": 10.58, "HISS": 8.97, "r²SCAN": 6.61}, "level_above_valence_band_eV": {"HSE06": 3.92, "DD-r²SCAN": 5.89, "HISS": 4.71, "r²SCAN": 2.97}, "distance_between_the_minima_u½Å": {"HSE06": 2.3, "DD-r²SCAN": 2.34, "HISS": 2.35, "r²SCAN": 2.31}, "longest_move_of_an_atom_Å": {"HSE06": 0.24, "DD-r²SCAN": 0.26, "HISS": 0.26, "r²SCAN": 0.24}, "part_of_each_relaxation_energy_from_ions_beyond_the_cell_eV": 0.33, "states": [{"charge": -1, "net_spin_μB": 1, "structure_in_HSE06": "One O lies between the sites, with 2 Si at 1.62 to 1.63 Å. One Si lies between the sites, with 4 O at 1.61 to 1.63 Å. One O lies between the sites, with 2 Si at 1.61 to 1.63 Å. One O lies between the sites, with 2 Si at 1.58 to 1.86 Å. One O lies between the sites, with 1 O at 1.44 Å and 1 Si at 1.68 Å. A 2-fold site of O is empty, 1.63 Å from the O, 4.19 Å from the Si and 3.83 Å from the O. A 2-fold site of O is empty, 1.10 Å from the O, 6.34 Å from the Si and 6.31 Å from the O. A 4-fold site of Si is empty, 6.89 Å from the O, 1.66 Å from the Si and 2.47 Å from the O. A 4-fold site of Si is empty, 3.07 Å from the O, 2.80 Å from the Si and 2.42 Å from the O. A 2-fold site of O is empty, 6.30 Å from the O, 1.71 Å from the Si and 1.17 Å from the O. A 2-fold site of O is empty, 4.10 Å from the O, 2.70 Å from the Si and 1.51 Å from the O.", "relaxation_energy_eV": {"HSE06": 1.34, "DD-r²SCAN": 1.43, "HISS": 1.42, "r²SCAN": 1.0}, "phonon_energy_meV": {"HSE06": 39, "DD-r²SCAN": 40, "HISS": 39, "r²SCAN": 37}, "Huang_Rhys_factor": {"HSE06": 29.0, "DD-r²SCAN": 30.0, "HISS": 30.0, "r²SCAN": 21.0}}, {"charge": -2, "net_spin_μB": 0, "structure_in_HSE06": "One O lies between the sites, with 2 Si at 1.62 to 1.63 Å. One Si lies between the sites, with 4 O at 1.61 to 1.64 Å. One O lies between the sites, with 2 Si at 1.61 to 1.63 Å. One O lies between the sites, with 2 Si at 1.58 to 1.86 Å. One O lies between the sites, with 1 O at 1.44 Å and 1 Si at 1.68 Å. A 2-fold site of O is empty, 1.63 Å from the O, 4.18 Å from the Si and 3.83 Å from the O. A 2-fold site of O is empty, 1.10 Å from the O, 6.34 Å from the Si and 6.31 Å from the O. A 4-fold site of Si is empty, 6.89 Å from the O, 1.67 Å from the Si and 2.47 Å from the O. A 4-fold site of Si is empty, 3.07 Å from the O, 2.79 Å from the Si and 2.43 Å from the O. A 2-fold site of O is empty, 6.30 Å from the O, 1.72 Å from the Si and 1.17 Å from the O. A 2-fold site of O is empty, 4.11 Å from the O, 2.69 Å from the Si and 1.51 Å from the O.", "relaxation_energy_eV": {"HSE06": 1.41, "DD-r²SCAN": 1.47, "HISS": 1.46, "r²SCAN": 1.34}, "phonon_energy_meV": {"HSE06": 43, "DD-r²SCAN": 43, "HISS": 43, "r²SCAN": 41}, "Huang_Rhys_factor": {"HSE06": 28.0, "DD-r²SCAN": 29.0, "HISS": 29.0, "r²SCAN": 27.0}}], "electron_capture": {"reaction": "v_Si(-1) + e⁻ → v_Si(-2)", "centre": "repulsive", "energy_released_eV": {"HSE06": 3.9, "DD-r²SCAN": 4.69, "HISS": 4.26, "r²SCAN": 3.63}, "Marcus's_barrier_eV": {"HSE06": 1.16, "DD-r²SCAN": 1.81, "HISS": 1.38, "r²SCAN": 1.29}, "emitted_light_eV": {"HSE06": 2.49, "DD-r²SCAN": 3.22, "HISS": 2.8, "r²SCAN": 2.29}, "its_width_at_0_K_eV": {"HSE06": 0.68, "DD-r²SCAN": 0.69, "HISS": 0.69, "r²SCAN": 0.67}, "absorbed_light_that_frees_the_carrier_eV": {"HSE06": 5.24, "DD-r²SCAN": 6.12, "HISS": 5.69, "r²SCAN": 4.63}, "doubts_on_the_cross_section": "A point charge overstates the repulsion of so heavy or weakly screened a carrier.", "direct_multiphonon_cross_section_at_300_K_cm²": {"HSE06": "under 1e-24", "DD-r²SCAN": "under 1e-24", "HISS": "under 1e-24", "r²SCAN": "under 1e-24"}, "in_HSE06": {"coupling_eV_per_u½Å": 0.016, "coupling_taken_at": "v_Si(-2)", "Sommerfeld_factor_at_300_K": 3.5e-05}}, "hole_capture": {"reaction": "v_Si(-2) + h⁺ → v_Si(-1)", "centre": "attractive", "energy_released_eV": {"HSE06": 3.92, "DD-r²SCAN": 5.89, "HISS": 4.71, "r²SCAN": 2.97}, "barrier_rests_on_an_extended_curve_in": "HSE06, DD-r²SCAN, HISS and r²SCAN", "barrier_on_the_curves_eV": {"DD-r²SCAN": "over 2.5"}, "Marcus's_barrier_eV": {"HSE06": 1.18, "DD-r²SCAN": "over 2.5", "HISS": 1.85, "r²SCAN": 0.69}, "emitted_light_eV": {"HSE06": 2.58, "DD-r²SCAN": 4.47, "HISS": 3.29, "r²SCAN": 1.98}, "its_width_at_0_K_eV": {"HSE06": 0.66, "DD-r²SCAN": 0.69, "HISS": 0.69, "r²SCAN": 0.55}, "absorbed_light_that_frees_the_carrier_eV": {"HSE06": 5.33, "DD-r²SCAN": 7.36, "HISS": 6.17, "r²SCAN": 4.32}, "no_cross_section": "No usable electron–phonon coupling was obtained."}, "agreement_between_methods": {"the_level_lies": {"in the gap's upper half": "HSE06, DD-r²SCAN and HISS", "in the gap's lower half": "r²SCAN"}, "the_lower_barrier_on_the_curves_is": {"the electron's": "HSE06, DD-r²SCAN, HISS and r²SCAN"}, "the_electron's_capture_is": {"inverted": "HSE06, DD-r²SCAN, HISS and r²SCAN"}, "the_hole's_capture_is": {"inverted": "HSE06, DD-r²SCAN, HISS and r²SCAN"}, "range_of_λ_among_the_hybrids_as_percent_of_its_mean": 5}, "atoms_in_HSE06": {"orbital_that_takes_the_carrier": "By Löwdin's projections at x = 0.5 and one k-point, which can make like atoms differ, it has 86% on O10 (mostly p), and 1% on the half of the atoms that is furthest from the defect.", "bonds_and_near_distances_that_change_most_Å_from_-1_to_-2": ["O10–Si6 1.656 → 1.534", "O10–O7 3.037 → 2.967", "Si6–O11 1.599 → 1.662", "O12–Si6 1.605 → 1.664", "Si6–O13 1.594 → 1.650", "O6–O10 3.236 → 3.290", "Si7–O13 1.612 → 1.577", "O6–O7 2.543 → 2.576", "Si8–O12 1.610 → 1.584"], "columns": "atom | place at x = 0, in Å from the defect's middle | move to x = 1, in Å | moments at x = 0 and 1, in μB | Bader charges likewise", "nearest_atoms": ["Si1 | -0.11 -1.58 1.78 | -0.01 0.00 -0.01 | 0.00 0.00 | 3.35 3.35", "O2 | 1.20 -1.12 0.98 | 0.00 -0.01 0.00 | 0.00 0.00 | -1.67 -1.67", "O3 | 2.07 0.93 -0.67 | 0.01 -0.03 -0.01 | 0.00 0.00 | -1.65 -1.65", "O4 | -0.39 0.07 -1.81 | 0.00 0.00 -0.02 | 0.00 0.00 | -0.83 -0.82", "Si2 | -1.49 1.22 -2.36 | -0.01 0.00 -0.01 | 0.00 0.00 | 3.33 3.33", "Si3 | 2.25 0.08 0.65 | 0.00 -0.02 0.00 | 0.00 0.00 | 3.33 3.33", "Si4 | -2.58 3.63 -0.60 | 0.00 -0.01 0.00 | 0.00 0.00 | 3.35 3.35", "O5 | -0.73 -1.32 -1.99 | 0.00 0.00 -0.01 | 0.00 0.00 | -0.83 -0.84", "O6 | -0.15 -3.20 1.85 | -0.07 0.01 -0.05 | 0.01 0.00 | -1.67 -1.68", "O7 | -0.26 -1.14 3.33 | -0.07 0.04 -0.04 | 0.00 0.00 | -1.68 -1.68", "O8 | -1.35 -0.98 0.93 | 0.01 0.02 -0.04 | 0.00 0.00 | -1.67 -1.67", "O9 | -3.17 4.71 -1.64 | -0.01 0.01 0.03 | 0.00 0.00 | -1.68 -1.68", "Si5 | 2.99 1.64 -2.12 | 0.01 -0.01 0.01 | 0.00 0.00 | 3.35 3.35", "O10 | 1.94 -2.99 4.32 | -0.19 0.11 0.11 | 0.88 0.00 | -0.86 -1.62", "Si6 | 2.16 -4.54 4.86 | -0.05 0.22 -0.03 | 0.05 0.00 | 3.33 3.30", "Si7 | 4.60 -4.92 6.81 | -0.04 -0.01 -0.06 | 0.00 0.00 | 3.35 3.35", "O11 | 0.95 -5.03 5.79 | 0.08 -0.04 0.05 | 0.01 0.00 | -1.68 -1.68", "O12 | 2.27 -5.51 3.59 | -0.01 0.09 0.00 | 0.01 0.00 | -1.67 -1.68", "O13 | 3.50 -4.48 5.71 | 0.02 -0.04 -0.07 | 0.03 0.00 | -1.67 -1.69", "Si8 | 3.17 -6.66 2.91 | -0.04 0.07 0.05 | 0.00 0.00 | 3.35 3.34"]}, "curves_in_HSE06": {"columns": "x | Q in u½Å | the cell's energy in eV above its own minimum, of v_Si(-1) | of v_Si(-2). Brackets mark a point that the curve leaves out, as one charge's electrons are changing their state there or before it, and a dash one that wasn't obtained.", "points": ["-1.74 | -4.00 | 2.594 | 6.710", "-1.26 | -2.89 | 1.390 | 4.797", "-0.81 | -1.85 | 0.588 | 3.224", "-0.38 | -0.86 | 0.133 | 1.961", "0.00 | 0.00 | 0.000 | 1.075", "0.25 | 0.57 | 0.061 | 0.618", "0.75 | 1.72 | 0.566 | 0.071", "1.00 | 2.30 | 1.011 | 0.000", "1.35 | 3.11 | (1.722) | 0.145", "1.71 | 3.94 | – | 0.601", "2.09 | 4.80 | – | 1.394", "2.49 | 5.73 | – | 2.584"]}, "host_crystal": {"primitive_cell_Å": ["4.9192 0.0000 0.0000", "-2.4596 4.2602 0.0000", "0.0000 0.0000 5.4160"], "supercell_matrix": [[-2, 1, 0], [-2, -3, 0], [2, 1, 2]], "nearest_image_Å": 13, "means_over_directions_in_r²SCAN": {"optical_permittivity": 2.4, "static_permittivity": 4.5, "mean_longitudinal_optical_phonon_meV": 124}, "masses_of_one_band_and_valley_in_HSE06": {"electron": {"density_of_states": 0.49, "harmonic_mean": 0.49}, "hole": {"density_of_states": 4.2, "harmonic_mean": 3.0}}}, "notes_on_the_results": {"notes_with_values_in_HSE06_unless_they_name_another_method": ["This v_Si(-1) lies 0.26 eV above the lowest that was found at that charge, and so is metastable. The level between the two charges' lowest states is at 4.19 eV from the valence band's edge.", "v_Si(-1) is never the lowest charge (a negative U), by at least 0.08 eV: 0 and -2 are equal at 4.26 eV from the valence band's edge.", "A level that involves a strongly relaxed state can depend on the cell. "]}, "run_times": ["HSE06 relaxation and search for lower electronic states in our DFT code, 4 runs (143 atoms): 20 to 39 s each on one H200.", "HSE06 in our DFT code: both charges' relaxations, the points of both curves, and the searches for lower electronic states (143 atoms): 156 s on one H200.", "HSE06 relaxation of the perfect supercell, and band edges in the primitive cell, in our DFT code (144 atoms): 15 s on one H200.", "HSE06 electron–phonon couplings with the band edges in our DFT code (143 atoms): 124 s on one H200.", "DD-r²SCAN in our DFT code: both charges' relaxations, the points of both curves, and the searches for lower electronic states (143 atoms): 237 s on one H200.", "DD-r²SCAN relaxation of the perfect supercell, and band edges in the primitive cell, in our DFT code (144 atoms): 14 s on one H200.", "HISS in our DFT code: both charges' relaxations, the points of both curves, and the searches for lower electronic states (143 atoms): 204 s on one H200.", "HISS relaxation of the perfect supercell, and band edges in the primitive cell, in our DFT code (144 atoms): 24 s on one H200.", "r²SCAN in our DFT code: both charges' relaxations, the points of both curves, and the searches for lower electronic states (143 atoms): 553 s on 32 vCPUs (AMD EPYC).", "r²SCAN relaxation of the perfect supercell, and band edges in the primitive cell, in our DFT code (144 atoms): 10 s on 32 vCPUs (AMD EPYC)."]}